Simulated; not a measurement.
{"formula": "MnNiCu2", "space_group": "I-4m2", "property": "electric field gradients and quadrupole couplings", "method": {"name": "r²SCAN", "program": "our DFT code", "known_error": "In our tests on 74 crystals, none a known magnet or with a U, 83 quadrupole couplings lay typically 10% from the measured ones, but small ones can be far off, and in four salts with nearly degenerate d orbitals Fe's Mössbauer splittings were mostly 1.6 to 3 times too large."}, "notes": ["The gradients are for atoms at rest. Vzz is the tensor's principal value of largest size. A coupling is the size of eQVzz/h, for the isotope's tabulated quadrupole moment Q (Stone, IAEA, INDC(NDS)-0833, 2021). A site's number counts its element's sites in the structure's order.", "The gradient at Ni is less sure than the known error says. In our repeats of gradients over 0.3 × 10²¹ V/m² that passed our other checks, our DFT code's and VASP's sizes differed by over a quarter at 17 of 48 sites of Ni and 12 of 44 of Ir, against 4% of all others.", "The gradients are those of the magnetic state, whose order, uneven filling of the orbitals or slight distortion can give a site a gradient or an asymmetry that the structure's symmetry forbids. Where it makes a site's atoms differ, the largest is given. An NQR line leaves out the hyperfine field of that order, which would split it.", "The remaining notes are on the crystal's structure and ground state.", "r²SCAN can give a metal moments that are too large, or that the real one lacks, and can choose the wrong order."], "caution": "Some of these results are doubtful; see the notes after them.", "values": {"sites": {"Mn": {"Vzz_1e21_V_per_m2": -0.83, "asymmetry": 0.0, "isotope": "55Mn", "quadrupole_coupling_size_MHz": 6.61, "highest_NQR_line_MHz": 1.98}, "Ni": {"Vzz_1e21_V_per_m2": 0.81, "asymmetry": 0.0, "isotope": "61Ni", "quadrupole_coupling_size_MHz": 3.16, "highest_NQR_line_MHz": 1.58}, "Cu1": {"Vzz_1e21_V_per_m2": -1.83, "asymmetry": 0.0, "Vzz_axis": "along c", "isotope": "63Cu", "quadrupole_coupling_size_MHz": 9.73, "highest_NQR_line_MHz": 4.86}, "Cu2": {"Vzz_1e21_V_per_m2": 1.26, "asymmetry": 0.0, "Vzz_axis": "along c", "isotope": "63Cu", "quadrupole_coupling_size_MHz": 6.7, "highest_NQR_line_MHz": 3.35}}}, "structure": {"cell": {"a": 3.632, "c": 7.152}, "sites": [["Mn", "2a", 0, 0, 0], ["Ni", "2c", 0, 0.5, 0.25], ["Cu", "2b", 0, 0, 0.5], ["Cu", "2d", 0, 0.5, 0.75]], "relaxed_in": "r²SCAN", "starting_structure": "a calculated one from the Alexandria database"}, "ground_state": {"method": "r²SCAN", "program": "our DFT code", "energy_above_hull_meV_per_atom": 65, "magnetic_order": "ferromagnetic", "kind_of_order_is_decided_in_this_method": false}, "notes_on_the_results": {"notes": ["By Löwdin's projections, Cu1's d orbitals hold 9.75 electrons, and dxy + dx²−y² − (dxz + dyz)/2 − dz² is −0.01, with z along the axis of Vzz; Cu2's d orbitals hold 9.74 electrons, and dxy + dx²−y² − (dxz + dyz)/2 − dz² is 0.00, with z along the axis of Vzz. These counts move charge from anions to cations, so they compare only between sites with like neighbours, and to about 0.03 electron. A positive imbalance makes Vzz more positive, but uneven p orbitals, which aren't counted, often outweigh it.", "At Mn and Ni, a coarser mesh of k-points may change the gradient by up to a quarter, or by 0.04 × 10²¹ V/m² where it is small.", "The remaining notes are on the crystal's structure and ground state.", "The magnetic order is undecided, since the lowest states are too close to rank with confidence."]}, "run_times": {"this_property": ["Our DFT code, r²SCAN single point with electric field gradients, 2 runs (4 atoms, spin-polarised): 65 s (8,192 k-points) and 2.3 min (21,296 k-points) on 16 vCPUs (AMD EPYC).", "Our DFT code, r²SCAN single point (4 atoms, 4,500 k-points, spin-polarised): 2.5 min on 4 vCPUs (AMD EPYC).", "Together these used 64 vCPU-minutes."]}}